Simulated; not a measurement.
{"material": "amorphous Mg₁O₀.₈₆N₀.₁ on GaN", "family": "amorphous insulators on GaN and silicon carbide", "design": {"channel": "GaN", "host": "Mg", "guest": "Mg", "share": 0.2, "nitrogen": 0.1}, "what": "one cell of amorphous Mg₁O₀.₈₆N₀.₁", "formula": "Mg68N6O59", "method": "Quenched from the melt with the learned potential PET-MAD, which also gave the vibrations, and relaxed with its cell in r²SCAN (our DFT code). The gap with vibrations is from one snapshot, so its difference from the gap at rest is noisy. A gap is at Γ. It passes over one filled level for every 20 anions, and up to as many empty ones that are spread over fewer than ten atoms. The optical permittivity is from r²SCAN in VASP.", "check_against_measurements": {"summary": "Barriers for holes were compared with 18 photoemission values from three groups, mostly of simple oxides on GaN. A change of insulator within one group's values was 0.63 eV off, against 1.03 eV for predicting no change, but among the metal oxides alone it was hardly better than predicting no change. Barriers for electrons failed the same check (1.6 eV off, no better than no change), and oxynitrides, the interface's own dipole and the other properties are unchecked.", "properties": {"barrier for holes": {"bar": "missed, with an error in a change of 0.63 eV, where 0.5 was allowed and predicting no change gives 1.03", "least_change_taken_as_resolved": "0.65 eV"}}, "failed": {"barrier for electrons": "an error in a change of 1.63 eV, against a bar of 0.50 and 1.60 for predicting no change"}}, "known_limit": "Against 12 measured cases on GaN and SiC, ten of this method's conduction edges were within about 0.8 eV, as often high as low. MgO's was about 3 eV too low, and that of an oxide of Al and Ti 1.5 eV too high. So a change in the barrier for electrons between insulators was no better than predicting none.", "caveats": ["By our own rule, a cell is partly crystallised if its cations' strongest Bragg peak is over half a perfect crystal's. Glassy ones have 0.15 to 0.4 of it, and some lie between.", "The hybrid's gaps of these glasses can miss those of real films by about 2 eV either way. Silica's is 9.9 eV against a measured 8.9 (Afanas'ev and Stesmans, 2000), and MgO's barriers on GaN are 2.3 eV for holes and 0.1 for electrons, against a measured 1.2 and 2.8 (Supardan and colleagues, 2019)."], "quench_ps": 13.8, "partly_crystallised": false, "density_g_cm3": 2.941, "optical_permittivity_zz": 3.13, "gap_ev": {"r2scan": 2.599, "hse06": 3.373, "dielectric_dependent_pbe0": 4.672, "dielectric_dependent_pbe0_with_vibrations": 4.162}, "cations": {"Mg": {"anions_around": 4.647, "median_bond_angstrom": 2.05}}, "largest_force_left_ev_angstrom": 0.04, "structure_from_learned_potential": {"lattice_angstrom": [[11.557, 0.0, 0.0], [0.0, 11.557, 0.0], [0.0, 0.0, 11.557]], "sites_fractional": [["Mg", 0.1657, 0.5621, 0.3888], ["Mg", 0.6535, 0.6593, 0.8096], ["N", 0.2744, 0.7663, 0.9385], ["O", 0.2524, 0.428, 0.316], ["O", 0.1809, 0.2242, 0.6156], ["O", 0.2483, 0.521, 0.758], ["Mg", 0.2341, 0.6236, 0.6092], ["Mg", 0.6845, 0.6177, 0.0815], ["Mg", 0.2344, 0.8034, 0.3127], ["O", 0.9708, 0.7654, 0.0722], ["O", 0.9176, 0.1287, 0.7288], ["Mg", 0.9967, 0.902, 0.1745], ["O", 0.98, 0.3766, 0.6913], ["Mg", 0.468, 0.0109, 0.897], ["Mg", 0.7354, 0.4165, 0.9096], ["O", 0.5203, 0.6742, 0.1188], ["Mg", 0.3524, 0.6756, 0.0691], ["O", 0.9552, 0.6298, 0.623], ["Mg", 0.8024, 0.3497, 0.1294], ["N", 0.6985, 0.2826, 0.8067], ["O", 0.7754, 0.9558, 0.4065], ["O", 0.5341, 0.4432, 0.6371], ["O", 0.7234, 0.0096, 0.626], ["Mg", 0.21, 0.0433, 0.2481], ["O", 0.4175, 0.3741, 0.8681], ["Mg", 0.4047, 0.8341, 0.6105], ["N", 0.6431, 0.4434, 0.0601], ["Mg", 0.9752, 0.4727, 0.5294], ["Mg", 0.8956, 0.1288, 0.0929], ["O", 0.71, 0.7478, 0.9537], ["O", 0.1024, 0.3819, 0.8991], ["Mg", 0.2986, 0.2688, 0.242], ["Mg", 0.958, 0.9523, 0.3956], ["O", 0.7767, 0.4766, 0.5355], ["O", 0.1757, 0.1895, 0.3483], ["Mg", 0.1812, 0.651, 0.8389], ["Mg", 0.4847, 0.4918, 0.9843], ["Mg", 0.552, 0.0006, 0.6862], ["Mg", 0.575, 0.2785, 0.1035], ["O", 0.323, 0.517, 0.036], ["Mg", 0.7759, 0.3386, 0.4375], ["O", 0.1944, 0.712, 0.4597], ["Mg", 0.6033, 0.4669, 0.235], ["Mg", 0.2248, 0.3219, 0.466], ["O", 0.6473, 0.2373, 0.4839], ["Mg", 0.5232, 0.226, 0.3577], ["Mg", 0.1398, 0.0546, 0.9671], ["Mg", 0.9363, 0.528, 0.7584], ["O", 0.3986, 0.8634, 0.3068], ["Mg", 0.6829, 0.1242, 0.9694], ["O", 0.6455, 0.7119, 0.6489], ["Mg", 0.8959, 0.9997, 0.6096], ["Mg", 0.0109, 0.505, 0.9867], ["Mg", 0.4589, 0.6969, 0.2824], ["Mg", 0.6905, 0.8428, 0.5396], ["Mg", 0.7861, 0.6309, 0.6065], ["O", 0.0105, 0.6329, 0.8713], ["O", 0.3611, 0.1081, 0.195], ["O", 0.4709, 0.1596, 0.691], ["Mg", 0.1535, 0.3904, 0.7023], ["O", 0.2396, 0.2894, 0.0807], ["O", 0.0087, 0.1592, 0.9646], ["O", 0.6629, 0.8984, 0.1983], ["Mg", 0.5242, 0.253, 0.8302], ["N", 0.1567, 0.9466, 0.1138], ["Mg", 0.0714, 0.293, 0.0543], ["Mg", 0.9603, 0.717, 0.4601], ["Mg", 0.1666, 0.0851, 0.4893], ["Mg", 0.596, 0.8191, 0.0713], ["O", 0.628, 0.0251, 0.8375], ["O", 0.3965, 0.2932, 0.453], ["Mg", 0.4173, 0.4428, 0.3665], ["Mg", 0.7722, 0.8054, 0.301], ["O", 0.7261, 0.1873, 0.1292], ["Mg", 0.9622, 0.4225, 0.2841], ["N", 0.5432, 0.5672, 0.3748], ["Mg", 0.8882, 0.7445, 0.9303], ["O", 0.9896, 0.0936, 0.4913], ["Mg", 0.4102, 0.7347, 0.8216], ["Mg", 0.9949, 0.2281, 0.597], ["O", 0.9216, 0.0447, 0.2403], ["O", 0.1775, 0.7684, 0.6991], ["O", 0.7682, 0.5375, 0.7829], ["Mg", 0.3512, 0.168, 0.0291], ["Mg", 0.4203, 0.501, 0.7501], ["Mg", 0.74, 0.5739, 0.3742], ["Mg", 0.2218, 0.5072, 0.1673], ["O", 0.9911, 0.5655, 0.3752], ["O", 0.2804, 0.6611, 0.2288], ["O", 0.433, 0.8922, 0.7665], ["Mg", 0.5367, 0.5994, 0.5547], ["Mg", 0.7385, 0.0373, 0.2505], ["Mg", 0.1132, 0.8156, 0.9999], ["O", 0.0483, 0.5137, 0.1498], ["Mg", 0.1602, 0.8569, 0.5393], ["O", 0.3996, 0.6667, 0.6376], ["Mg", 0.6985, 0.4113, 0.6784], ["O", 0.5169, 0.1745, 0.986], ["O", 0.533, 0.9187, 0.5369], ["Mg", 0.7363, 0.9056, 0.8761], ["Mg", 0.9431, 0.016, 0.8599], ["O", 0.7691, 0.4176, 0.2873], ["O", 0.9881, 0.8649, 0.5573], ["O", 0.1556, 0.946, 0.381], ["O", 0.9596, 0.2783, 0.1861], ["Mg", 0.6627, 0.0626, 0.4762], ["O", 0.8866, 0.3893, 0.9765], ["Mg", 0.7441, 0.1364, 0.7358], ["O", 0.8712, 0.8529, 0.794], ["Mg", 0.3107, 0.9169, 0.0371], ["Mg", 0.4245, 0.9793, 0.4269], ["O", 0.7777, 0.6501, 0.2169], ["O", 0.4749, 0.9265, 0.0436], ["Mg", 0.4912, 0.9806, 0.2071], ["Mg", 0.506, 0.2856, 0.5811], ["Mg", 0.953, 0.2807, 0.8458], ["N", 0.2964, 0.0625, 0.8904], ["O", 0.288, 0.9804, 0.5746], ["O", 0.954, 0.8042, 0.3075], ["O", 0.5547, 0.0663, 0.3424], ["O", 0.4881, 0.3371, 0.2376], ["O", 0.5053, 0.6061, 0.8606], ["O", 0.7807, 0.7183, 0.4569], ["O", 0.9498, 0.3213, 0.4389], ["Mg", 0.2401, 0.8987, 0.8067], ["Mg", 0.2663, 0.3954, 0.9378], ["O", 0.8177, 0.019, 0.9758], ["Mg", 0.002, 0.7806, 0.7093], ["Mg", 0.9531, 0.6586, 0.2094], ["Mg", 0.9964, 0.1867, 0.3335], ["O", 0.1622, 0.4697, 0.5393], ["Mg", 0.3042, 0.1208, 0.7069], ["O", 0.0818, 0.9242, 0.8677]]}, "structure_after_r2scan": {"lattice_angstrom": [[11.221, 0.106, -0.082], [0.106, 11.635, 0.045], [-0.082, 0.045, 11.594]], "sites_fractional": [["Mg", 0.1624, 0.5631, 0.379], ["Mg", 0.6557, 0.6547, 0.8134], ["N", 0.2767, 0.7848, 0.9545], ["O", 0.2413, 0.4176, 0.3092], ["O", 0.179, 0.23, 0.6121], ["O", 0.2435, 0.5156, 0.7575], ["Mg", 0.2279, 0.6166, 0.6066], ["Mg", 0.6728, 0.6124, 0.0866], ["Mg", 0.2265, 0.7945, 0.3223], ["O", 0.9684, 0.7618, 0.0692], ["O", 0.9067, 0.1227, 0.7117], ["Mg", 0.9857, 0.9005, 0.1635], ["O", 0.964, 0.3735, 0.6798], ["Mg", 0.4781, 0.0236, 0.9014], ["Mg", 0.7365, 0.4215, 0.9185], ["O", 0.5055, 0.682, 0.1132], ["Mg", 0.3231, 0.6848, 0.0894], ["O", 0.9664, 0.6266, 0.6259], ["Mg", 0.8065, 0.3448, 0.1324], ["N", 0.7241, 0.2775, 0.8198], ["O", 0.7874, 0.9708, 0.4091], ["O", 0.5559, 0.4246, 0.659], ["O", 0.7088, 0.0025, 0.6192], ["Mg", 0.203, 0.0404, 0.2414], ["O", 0.4173, 0.3816, 0.872], ["Mg", 0.4684, 0.7625, 0.6556], ["N", 0.6317, 0.4435, 0.0616], ["Mg", 0.9723, 0.4742, 0.5253], ["Mg", 0.9189, 0.1236, 0.0887], ["O", 0.701, 0.7444, 0.9617], ["O", 0.0832, 0.4, 0.8811], ["Mg", 0.2901, 0.2624, 0.2276], ["Mg", 0.9791, 0.9527, 0.3918], ["O", 0.7699, 0.4815, 0.5326], ["O", 0.1841, 0.1846, 0.3439], ["Mg", 0.2115, 0.6565, 0.8484], ["Mg", 0.4703, 0.5049, 0.9824], ["Mg", 0.54, 0.9903, 0.685], ["Mg", 0.5706, 0.2765, 0.0996], ["O", 0.2957, 0.5388, 0.0184], ["Mg", 0.7741, 0.3424, 0.4334], ["O", 0.1711, 0.711, 0.4625], ["Mg", 0.6037, 0.4509, 0.2382], ["Mg", 0.2206, 0.3223, 0.46], ["O", 0.6505, 0.2318, 0.4739], ["Mg", 0.5062, 0.2216, 0.3663], ["Mg", 0.1343, 0.0593, 0.9428], ["Mg", 0.9638, 0.526, 0.7656], ["O", 0.3939, 0.8503, 0.302], ["Mg", 0.6975, 0.1332, 0.9627], ["O", 0.6398, 0.6988, 0.6519], ["Mg", 0.8851, 0.0043, 0.5833], ["Mg", 0.0107, 0.5233, 0.9901], ["Mg", 0.4581, 0.6883, 0.2861], ["Mg", 0.6879, 0.837, 0.5533], ["Mg", 0.7939, 0.6307, 0.6112], ["O", 0.0243, 0.6472, 0.8716], ["O", 0.3514, 0.0977, 0.1633], ["O", 0.4809, 0.1608, 0.6922], ["Mg", 0.1501, 0.3873, 0.6901], ["O", 0.2334, 0.3105, 0.0691], ["O", 0.002, 0.1691, 0.946], ["O", 0.6598, 0.9176, 0.2188], ["Mg", 0.5334, 0.2683, 0.8253], ["N", 0.1366, 0.9645, 0.0982], ["Mg", 0.0554, 0.3069, 0.0337], ["Mg", 0.9765, 0.7194, 0.4669], ["Mg", 0.1732, 0.0874, 0.49], ["Mg", 0.6129, 0.8196, 0.1003], ["O", 0.6367, 0.0311, 0.8346], ["O", 0.3971, 0.3085, 0.4639], ["Mg", 0.4074, 0.443, 0.3623], ["Mg", 0.7753, 0.8183, 0.3169], ["O", 0.7293, 0.1878, 0.1303], ["Mg", 0.9665, 0.4225, 0.2811], ["N", 0.547, 0.5536, 0.3665], ["Mg", 0.8829, 0.7365, 0.9282], ["O", 0.996, 0.0961, 0.4827], ["Mg", 0.4529, 0.7738, 0.9212], ["Mg", 0.9924, 0.2257, 0.5904], ["O", 0.9335, 0.0465, 0.2405], ["O", 0.1951, 0.7625, 0.7025], ["O", 0.7827, 0.5388, 0.7918], ["Mg", 0.3453, 0.1867, 0.007], ["Mg", 0.4229, 0.5077, 0.7426], ["Mg", 0.7471, 0.5809, 0.3687], ["Mg", 0.2163, 0.489, 0.1578], ["O", 0.9774, 0.5678, 0.3724], ["O", 0.2703, 0.6449, 0.2459], ["O", 0.454, 0.8759, 0.7839], ["Mg", 0.5545, 0.5593, 0.5439], ["Mg", 0.7578, 0.0486, 0.2461], ["Mg", 0.1067, 0.8275, 0.9871], ["O", 0.0432, 0.519, 0.1531], ["Mg", 0.1715, 0.8568, 0.5546], ["O", 0.4034, 0.6187, 0.6043], ["Mg", 0.7298, 0.4064, 0.6871], ["O", 0.521, 0.1796, 0.9768], ["O", 0.5203, 0.8856, 0.5489], ["Mg", 0.7287, 0.9032, 0.89], ["Mg", 0.9316, 0.0085, 0.8432], ["O", 0.7749, 0.421, 0.2829], ["O", 0.9927, 0.8687, 0.5616], ["O", 0.1738, 0.9456, 0.3851], ["O", 0.9689, 0.2755, 0.1823], ["Mg", 0.6507, 0.0567, 0.4692], ["O", 0.8883, 0.4022, 0.9935], ["Mg", 0.7294, 0.1312, 0.7258], ["O", 0.858, 0.8441, 0.7973], ["Mg", 0.3099, 0.9424, 0.044], ["Mg", 0.3996, 0.9479, 0.4479], ["O", 0.764, 0.6714, 0.2168], ["O", 0.4872, 0.9162, 0.0349], ["Mg", 0.4849, 0.9804, 0.2216], ["Mg", 0.5149, 0.2841, 0.5825], ["Mg", 0.9239, 0.2762, 0.8295], ["N", 0.3003, 0.0685, 0.8819], ["O", 0.2806, 0.992, 0.5923], ["O", 0.9611, 0.8076, 0.3062], ["O", 0.5067, 0.0603, 0.3713], ["O", 0.4784, 0.3246, 0.2361], ["O", 0.4963, 0.6198, 0.8571], ["O", 0.7825, 0.7238, 0.4631], ["O", 0.9527, 0.323, 0.4338], ["Mg", 0.2608, 0.8962, 0.8001], ["Mg", 0.2537, 0.4148, 0.9151], ["O", 0.8268, 0.0105, 0.9853], ["Mg", 0.0116, 0.7873, 0.7214], ["Mg", 0.9483, 0.6627, 0.2113], ["Mg", 0.0004, 0.1885, 0.3309], ["O", 0.1577, 0.4686, 0.5319], ["Mg", 0.3032, 0.1261, 0.7053], ["O", 0.0817, 0.9261, 0.8436]]}, "run_times": ["r²SCAN and HSE06 on the channel's crystal in our DFT code (4 atoms): 11 s on 16 vCPUs (Intel Xeon).", "melt, quench and vibrations of the glass with PET-MAD, 6 runs (133 atoms): 2,557 to 3,021 s each on 4 vCPUs (AMD EPYC).", "r²SCAN relaxation of the glass in our DFT code, 6 runs (133 atoms): 213 to 528 s each on 16 vCPUs (AMD EPYC).", "levels of the glass in our DFT code, once with HSE06 and twice with dielectric-dependent PBE0, 6 runs (133 atoms): 305 to 602 s each on 16 vCPUs (AMD EPYC).", "melt and quench of the insulator on the channel with PET-MAD, 10 runs (319 atoms): 1,424 to 2,404 s each on 16 vCPUs (AMD EPYC).", "r²SCAN relaxation of the stack in our DFT code, 10 runs (409 atoms): 269 to 676 s each on 16 vCPUs (AMD EPYC, Intel Xeon)."]}